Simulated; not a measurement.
{"formula": "Ti6MoCo5", "space_group": "Immm", "property": "plasma frequency and Fermi velocity", "method": {"name": "r²SCAN", "program": "The DFT code and BoltzTraP2 26.3.1", "known_error": "In our tests on 28 metals, its plasma frequencies missed the measured ones by 13% in the median and were mostly too high, most of all in the magnets Fe and FeSn, at 1.7 and 2.6 times the measured."}, "notes": ["BoltzTraP2 interpolated the bands from 4232 irreducible k-points. The sums over the Fermi surface are at 300 K, without spin–orbit coupling. The plasma frequency is Drude's, unscreened. All electrons are taken to have one mean free path λ, which isn't calculated. Correlations that make electrons heavier are left out.", "These are the figures of the magnetic order that is given, and can change much with that order.", "The remaining notes are on the crystal's structure and ground state.", "r²SCAN puts the magnetic metals Cr, Fe and Co too low in energy beside many of their compounds, so one that has been made can seem unstable, most of all where that element is among its competing phases.", "r²SCAN can give a metal moments that are too large, or that the real one lacks, and can choose the wrong order."], "values": {"plasma_frequency_eV": 3.35, "rms_fermi_velocity_1e5_m_per_s": 3.39, "resistivity_times_mean_free_path_1e-16_ohm_m2": 16.1, "lowest_plasma_frequency_eV": 3.3, "highest_plasma_frequency_eV": 3.44, "resistivity_times_mean_free_path_along_best_axis_1e-16_ohm_m2": 15.3, "resistivity_times_mean_free_path_along_worst_axis_1e-16_ohm_m2": 17.3, "spin_polarisation_of_current_percent": 25}, "structure": {"cell": {"a": 4.263, "b": 6.022, "c": 12.788}, "sites": [["Ti", "4g", 0, 0.2533, 0], ["Ti", "8l", 0, 0.2486, 0.332], ["Mo", "2b", 0, 0.5, 0.5], ["Co", "2c", 0.5, 0.5, 0], ["Co", "4i", 0, 0, 0.1687], ["Co", "4j", 0.5, 0, 0.3318]], "relaxed_in": "r²SCAN", "starting_structure": "a calculated one from the Alexandria database"}, "ground_state": {"method": "r²SCAN", "program": "dft", "energy_above_hull_meV_per_atom": 10, "magnetic_order": "ferromagnetic"}, "notes_on_the_results": {"notes": ["The plasma frequency is 3.44 eV along a, 3.31 along b and 3.30 along c, with a root mean square of 3.35.", "The resistivity times λ is 15.3 × 10⁻¹⁶ Ω m² along a, 15.9 along c and 17.3 along b, with a harmonic mean of 16.1.", "The mean plasma frequency is 2.65 eV for the majority spin and 2.05 eV for the minority spin, which add in squares. In these sums the two spins have 0.40 and 0.11 states per eV and atom, with root-mean-square velocities of 3.02 and 4.54 × 10⁵ m/s. With one relaxation time, the current's spin polarisation is 25%, in favour of the majority spin."]}, "run_times": {"this_property": ["r²SCAN single point with band energies, 22 runs (12 atoms, 540 k-points, spin-polarised): from 30 s (bands at 93 k-points) to 56 s (bands at 320 k-points) on 16 vCPUs (AMD EPYC), summing to 14 min.", "BoltzTraP2, band interpolation and Boltzmann transport, 4 runs (12 atoms, 16 bands): from 5 s (93 irreducible k-points) to 14 s (1,455 irreducible k-points) on 4 vCPUs (Intel Xeon), summing to 32 s.", "BoltzTraP2, band interpolation and Boltzmann transport (12 atoms, 16 bands, 4,232 irreducible k-points): 63 s on 32 vCPUs (AMD EPYC).", "Together these used 4.4 vCPU-hours."]}}